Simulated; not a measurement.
{"formula": "Ti2Pd", "space_group": "I4/mmm", "property": "phonon spectrum", "method": {"name": "harmonic phonons by finite displacements in r²SCAN", "program": "The DFT code for the forces and phonopy 4.13 for the interpolation, with our own scripts for the force constants and sums", "known_error": "In our tests on crystals that r²SCAN makes metals without moments, the entropy at 298 K was typically 2% from the measured one and at worst 13% too low (13 crystals), the highest optical frequency at Γ, without any longitudinal shift, typically 4% and at worst 14% (14), and the zone's boundary wasn't tested."}, "notes": ["The force constants are from frozen waves at 10 distinct wavevectors, on a superlattice that is at least 8 Å across.", "The electrons are smeared by 0.15 eV, which weakens any anomaly that comes from the Fermi surface.", "On a superlattice under 10 Å across the displacements may be off by 5% or more, since it has few of the long waves on which they rest.", "The sums over the modes are given whether or not the crystal survives to each temperature, and leave out anharmonicity, thermal expansion and the electrons' part.", "The k-points can move a metal's low modes far: in our tests a denser mesh raised one by half in one metal, and made a large imaginary one real in another.", "An instability that the Fermi surface causes between the calculated wavevectors could be missed, as could a weak one to a uniform strain.", "The Debye temperature is that of a Debye spectrum with the same mean frequency, and can lie far from the usual one, which rests on the sound waves.", "The dispersion's lines are in the reciprocal axes of the conventional cell, and run from Γ up to the wave that doubles the primitive cell. A point with * is interpolated, which is least sure for the lowest branches, and can make a real mode imaginary. On a superlattice under 10 Å across, a low mode with * can be off by half or more, as one was in our test of HfVGe.", "Wavevectors q are in the reciprocal axes of the conventional cell."], "values": {"has_imaginary_modes": false, "highest_frequency_cm-1": 316, "optical_frequencies_at_gamma_cm-1": [152, 152, 175, 259, 259, 316], "frequencies_at_zone_boundary_cm-1": {"q = (1/2, 0, 1/2)": [86, 104, 105, 182, 198, 203, 207, 294, 307], "q = (1/2, 1/2, 0)": [93, 96, 112, 224, 232, 234, 252, 288, 289], "q = (0, 0, 1)": [100, 100, 110, 122, 122, 200, 257, 257, 289]}, "dispersion_cm-1": {"(ζ, 0, 0)": {"ζ = 0": [0, 0, 0, 152, 152, 175, 259, 259, 316], "ζ = 1/4*": [80, 94, 100, 145, 162, 200, 241, 283, 298], "ζ = 1/2": [92, 97, 103, 182, 196, 203, 212, 288, 308], "ζ = 3/4*": [79, 91, 100, 151, 188, 191, 240, 278, 295], "ζ = 1": [100, 100, 110, 122, 122, 200, 257, 257, 289]}, "(ζ, ζ, 0)": {"ζ = 0": [0, 0, 0, 152, 152, 175, 259, 259, 316], "ζ = 1/8*": [51, 68, 91, 155, 164, 170, 262, 265, 306], "ζ = 1/4": [77, 101, 110, 138, 196, 231, 263, 278, 288], "ζ = 3/8*": [91, 99, 105, 183, 224, 254, 255, 286, 286], "ζ = 1/2": [93, 96, 112, 224, 232, 234, 252, 288, 289]}, "(0, 0, ζ)": {"ζ = 0": [0, 0, 0, 152, 152, 175, 259, 259, 316], "ζ = 1/4*": [30, 30, 42, 150, 150, 178, 259, 259, 313], "ζ = 1/2": [58, 58, 78, 145, 145, 186, 258, 258, 306], "ζ = 3/4*": [84, 84, 101, 133, 133, 195, 257, 257, 296], "ζ = 1": [100, 100, 110, 122, 122, 200, 257, 257, 289]}}, "density_of_states": {"bin_width_cm-1": 20, "percent_of_modes": [0, 0, 1, 3, 18, 11, 1, 5, 7, 8, 7, 7, 6, 7, 15, 3]}, "mean_frequency_cm-1": 187, "mean_frequency_by_element_cm-1": {"Ti": 227, "Pd": 105}, "debye_temperature_of_the_mean_frequency_K": 358, "widest_gap_cm-1": 10, "branch_groups": [{"branches": 3, "range_cm-1": [0, 112], "kinetic_energy_percent": {"Pd": 89, "Ti": 11}}, {"branches": 6, "range_cm-1": [122, 316], "kinetic_energy_percent": {"Ti": 95}}], "zero_point_energy_meV_per_atom": 34.7, "vibrational_free_energy_meV_per_atom": {"50 K": 34, "100 K": 31, "200 K": 14, "298 K": -13, "600 K": -139, "1000 K": -365}, "vibrational_entropy_J_per_K_mol_atoms": {"50 K": 2.6, "100 K": 9.6, "200 K": 22.2, "298 K": 31.0, "600 K": 47.8, "1000 K": 60.4}, "isochoric_heat_capacity_J_per_K_mol_atoms": {"50 K": 6.1, "100 K": 14.4, "200 K": 21.2, "298 K": 23.1, "600 K": 24.5, "1000 K": 24.8}, "isochoric_specific_heat_at_298_K_J_per_g_K": 0.343, "mean_on_site_force_constant_N_per_m": {"Ti": 155, "Pd": 77}, "rms_displacement_along_one_axis_at_298_K_Å": {"Ti": 0.069, "Pd": 0.087}, "rms_displacement_along_one_axis_at_0_K_Å": {"Ti": 0.042, "Pd": 0.04}, "rms_displacement_by_axis_at_298_K_Å": {"Ti": {"c": 0.072, "perpendicular to c": 0.068}, "Pd": {"c": 0.085, "perpendicular to c": 0.088}}}, "structure": {"cell": {"a": 3.102, "c": 9.933}, "sites": [["Ti", "4e", 0, 0, 0.3359], ["Pd", "2a", 0, 0, 0]], "relaxed_in": "r²SCAN", "starting_structure": "a measured one from the Crystallography Open Database"}, "ground_state": {"method": "r²SCAN", "program": "dft", "energy_above_hull_meV_per_atom": 0, "magnetic_order": "none"}, "notes_on_the_results": {"notes": ["The zone's boundary is listed only where a wave doubles the cell. The softest mode there has 81% of its kinetic energy on Pd and 19% on Ti. Pd moves furthest."]}, "run_times": {"this_property": ["r²SCAN single point (3 atoms, 3,200 k-points): 15 s on 4 vCPUs (Intel Xeon).", "r²SCAN single point, 24 runs: from 10 s (3 atoms, 3,200 k-points) to 2.0 min (12 atoms, 800 k-points) on 16 vCPUs, summing to 17 min.", "phonopy, phonon spectrum and thermal properties from given force constants (3 atoms): 2 s on 4 vCPUs (AMD EPYC).", "phonopy, phonon density of states from given force constants (3 atoms): 2 s on 4 vCPUs (AMD EPYC).", "phonopy, phonon dispersion from given force constants (3 atoms): 2 s on 4 vCPUs (AMD EPYC).", "Together these used 4.6 vCPU-hours."]}}